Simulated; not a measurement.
{"title": "First ligand exchange, on hydroxylated monoclinic ZrO₂(-111), with 4.5 bridging OH per nm²: MgCp₂ binds at O–H and loses Cp as CpH", "sort": "first ligand exchange", "process": "Steps of this sort occur in a precursor's half-cycle of atomic layer deposition. These molecules and this surface are one of many combinations that were calculated for comparison, and need not be a working process.", "equation": "O–H* + MgCp₂ → O–Mg(C₅H₅)* + CpH", "notation": "A star marks what is bound to the surface. Cp is cyclopentadienyl.", "surface": "hydroxylated monoclinic ZrO₂(-111), with 4.5 bridging OH per nm²", "molecules": ["MgCp₂, bis(cyclopentadienyl)magnesium", "CpH, cyclopentadiene"], "series": [{"series": "on several surfaces: MgCp₂ binds at X–H and loses Cp as CpH", "what_changes": "the surface", "here": "hydroxylated monoclinic ZrO₂(-111), with 4.5 bridging OH per nm²"}], "method": {"slab": "The slab was cut from the bulk crystal, with 3 trilayers, of which the lowest is held. Water was split on it, at places that were sought with the learned potential PET-MAD and ranked in r²SCAN+rVV10. Its back has the same ending, which is held too. The cell has r²SCAN+rVV10's own lattice constants. Every OH bridges two Zr, whereas half of those on the like face of HfO₂ are terminal, so the two differ in their sites as well as their cation. For this record DFT relaxed all but the 45 held atoms of the slab's 126 (Zr₃₆H₁₂O₇₈), in a periodic cell of 11.97 by 12.18 Å at 114° (1.33 nm²) that is 27.5 Å high. Any DFT that went into making the slab beforehand, as for its lattice constants, was done in our DFT code, another plane-wave PAW code.", "dft": "Plane-wave PAW DFT in VASP 6.6.1, with a cutoff of 500 eV, the Γ point alone, Gaussian smearing of 0.01 eV and a dipole correction. Each gas is one molecule in a box, at the same cutoff. The PAW datasets are VASP's C_GW_new, H_GW, Mg, O_GW_new and Zr_sv_GW, whose projectors are applied in real space on slabs. Structures were converged on r²SCAN+rVV10's own forces, to 0.03 eV/Å unless a doubt says otherwise, by our optimiser, in which a learned potential only chooses the next point. Each energy is then a single point from a fresh start, with its total moment held at a whole number. Where a closed shell on a slab had orbitals that polarise easily, or a narrow gap, a start with opposed moments was tried too, and a triplet if that won, if the gap was narrow or, in r²SCAN+rVV10, if one atom had filled and empty levels close together. A molecule with a small gap was tried at other total moments. Other methods began from r²SCAN+rVV10's moments, and on a slab kept an open shell's total. The lowest state is given, and that search can miss a lower one. The values in HSE06-D3(BJ), rev-vdW-DF2 and RPBE are such single points on r²SCAN+rVV10's structures, and not those methods' own minima or saddles. RPBE has no dispersion term, so can put a state that dispersion binds, as it does a large adsorbed molecule, far too high. Short launches in RPBE start each run, seed its spins, and print the charges of r²SCAN+rVV10's orbitals, which they then hold still. Their energies and forces, of which VASP can warn, aren't used.", "search": "Paths were searched with the potential PET-MAD (PET-MAD-S 1.6, learned from r²SCAN without spin), with D3(BJ) added. From 22 choices of reacting atoms it relaxed 206 poses with the bonds half made, tried to climb from 32 of them to saddles, and drove the bonds from 20 other starts, and found 45 paths, repeats included. The choices were of these sorts: at an OH bonded to two Zr, with that group's own hydrogen; at an O atom bonded to three Zr, with the proton of a neighbour, an OH bonded to two Zr; at an OH bonded to two Zr, with that group's own hydrogen, from a start that also touches an O atom bonded to three Zr. A second learned potential made 181 further searches for saddles and relaxed 200 poses of the adsorbed gas. The path that is given began as the second potential's proposal. 10 of the lowest paths were then tried in DFT. The record gives one that runs downhill from the gas if there is one, and otherwise the lowest, preferring those without side reactions. Each saddle has a negative curvature in DFT, and was followed down on both sides. A lower path, or another reaction altogether, may exist. Any barrier between the gas and the path's start wasn't searched for in DFT.", "zero_point_terms": "They are harmonic, from the vibrations of 18 atoms at and around the reacting bonds, with all the others held. Each is for r²SCAN+rVV10's own states, and needn't suit a method whose value is between others. None is given for a value whose free molecule isn't wholly among those atoms. DFT's are from central differences of 0.03 Å, which soften the turning of an X–H, so that a free H₂'s or HF's reads up to about 200i cm⁻¹. "}, "known_errors": ["This sort of step missed our check against measurements. Against 4 measured apparent activation energies, of silanes with silica's OH and of water with Al–CH₃, with zero-point terms added, r²SCAN+rVV10 was off by 0.27 eV on average (31% of their mean size), and too low in 2. On the same structures the error was 0.26 eV (30%) in HSE06-D3(BJ), 0.28 eV (33%) in rev-vdW-DF2, 0.48 eV (56%) in RPBE. Of 5 differences over 0.3 eV between those cases, r²SCAN+rVV10 had the right sign in 3, and was off by 0.45 eV (55%) on average. One reference was measured in supercritical CO₂, and one is our slope through two measured rates. No barrier of a metal precursor, or on a nitride, was checked. As a rough test of energies, one molecule's ligand exchanges in r²SCAN+rVV10 released this share of a whole cycle's measured heat, which includes the film's condensation: 72% for Al₂O₃. These checks, and any counts of repeated searches, are from calculations in our DFT code, another code. On our DFT code's structures for 81 cases, VASP's barriers and energies differed from that code's by a mean 0.016 eV in r²SCAN+rVV10 (1.4% of their mean size), by 0.009 eV or less in HSE06-D3(BJ) and RPBE (under 1%), and by 0.031 eV in rev-vdW-DF2 (3%). In the 38 quickest of 64 cases that were repeated whole, r²SCAN+rVV10's values differed by a median 0.013 eV (1%). But three of those searches ended with another path or site, and had values up to fourfold, or 1.5 eV, apart.", "In 97 random steps of this kind, searched with one potential, a second search with twice the tries found a path more than 0.1 eV lower, or one with no barrier, in 16, where barriers averaged 0.9 eV. Three slower ones hadn't ended, and neither search can find a mechanism that wasn't among its routes.", "In our DFT code, a finer k-mesh moved barriers and reaction energies by under 0.01 eV on average (under 1%), and by 0.17 eV at most.", "Energies are electronic ones, extrapolated to no smearing, with no zero-point, thermal or entropy terms and no spin–orbit coupling. They hold for this slab and coverage, and the slab's size wasn't varied for this case."], "doubts": ["Some of these results are doubtful; see the notes after them."], "reacting_bonds": {"site_and_mechanism": "at an OH bonded to two Zr, with that group's own hydrogen, from a start that also touches an O atom bonded to three Zr", "bonds_to_form": ["H126–C138", "Mg127–O118"], "bonds_to_break": ["O118–H126"], "pairs_that_the_search_drew_together": ["Mg127–O112"], "bonds_free_to_break_or_stay": ["Mg127–C138", "Mg127–C139", "Mg127–C140", "Mg127–C141", "Mg127–C142"]}, "outcome": "One saddle was found on the path. The path's largest rise is from the adsorbed complex to the products apart.", "values": [{"quantity": "barrier", "definition": "The energy of the saddle less that of the adsorbed complex. The path itself starts 0.07 eV above the latter, and no barrier between those two was calculated.", "eV": null, "withheld_because": ["In the adsorbed complex, Mg127–C128, Mg127–C129, Mg127–C132 and Mg127–C139 parted, so that isn't a state of the whole gas."]}, {"quantity": "saddle's energy from the gas", "definition": "The energy of the saddle less that of the reactants apart. It's negative where the saddle lies below the gas's level.", "eV": {"r²SCAN+rVV10": -1.04, "HSE06-D3(BJ)": -1.25, "rev-vdW-DF2": -0.94, "RPBE": 1.01}, "agreement": "The slab's 3 methods with dispersion agree on the sign, and span 0.31 eV, or 30% of r²SCAN+rVV10's value. RPBE, without dispersion, has the opposite sign to r²SCAN+rVV10."}, {"quantity": "reverse barrier", "definition": "The energy of the saddle less that of the path's end.", "eV": {"r²SCAN+rVV10": 0.36, "HSE06-D3(BJ)": 0.42, "rev-vdW-DF2": 0.37, "RPBE": 0.54}, "agreement": "The slab's 3 methods with dispersion span 0.06 eV, or 17% of r²SCAN+rVV10's value.", "zero_point_term_to_add_eV": {"r²SCAN+rVV10": -0.14}}, {"quantity": "largest rise", "definition": "Each method's own largest rise from one state to a later one, between the reactants and the products, among the states that it calculated. In r²SCAN+rVV10 it's from the adsorbed complex to the products apart.", "eV": null, "withheld_because": ["In the adsorbed complex, Mg127–C128, Mg127–C129, Mg127–C132 and Mg127–C139 parted, so that isn't a state of the whole gas."]}, {"quantity": "adsorption energy", "definition": "The energy of the adsorbed complex less that of the reactants apart. In that state a ligand has largely left its centre, so the gas isn't merely adsorbed. Only places near the reacting sites were searched.", "eV": null, "withheld_because": ["In the adsorbed complex, Mg127–C128, Mg127–C129, Mg127–C132 and Mg127–C139 parted, so that isn't a state of the whole gas."]}, {"quantity": "reaction energy", "definition": "The energy of the products apart less that of the reactants apart. It's negative where the step releases energy. The surface after was relaxed from this path's end, and may not be in its lowest form.", "eV": {"r²SCAN+rVV10": -0.56, "HSE06-D3(BJ)": -0.72, "rev-vdW-DF2": -0.6, "RPBE": 0.18}, "agreement": "The slab's 3 methods with dispersion agree on the sign, and span 0.16 eV, or 29% of r²SCAN+rVV10's value. RPBE, without dispersion, has the opposite sign to r²SCAN+rVV10."}, {"quantity": "reaction energy to the lowest product found", "definition": "The same equation's energy, to the lowest product of a separate search over sites and conformers, which a learned potential proposed and DFT relaxed. No path to that product was calculated. This case's series take this value. Its route or site, before it relaxed: at an OH bonded to two Zr, with that group's own hydrogen. In it O115 is bonded to Zr92, Mg127 and Zr105; Mg127 is bonded to O118, O115, O108, C128, C132, C129, C131 and C130.", "eV": {"r²SCAN+rVV10": -1.32, "HSE06-D3(BJ)": -1.61, "rev-vdW-DF2": -1.27, "RPBE": -0.74}, "agreement": "The slab's 3 methods with dispersion agree on the sign, and span 0.34 eV, or 26% of r²SCAN+rVV10's value. RPBE, without dispersion, has the same sign as r²SCAN+rVV10."}, {"quantity": "reaction energy before anything leaves", "definition": "The energy of the path's end less that of the reactants apart.", "eV": {"r²SCAN+rVV10": -1.4, "HSE06-D3(BJ)": -1.67, "rev-vdW-DF2": -1.32, "RPBE": 0.46}, "agreement": "The slab's 3 methods with dispersion agree on the sign, and span 0.35 eV, or 25% of r²SCAN+rVV10's value. RPBE, without dispersion, has the opposite sign to r²SCAN+rVV10."}, {"quantity": "desorption energy of what leaves", "definition": "The energy of the products apart less that of the path's end. It includes the surface's relaxation afterwards, and no barrier to it was searched for.", "eV": {"r²SCAN+rVV10": 0.84, "HSE06-D3(BJ)": 0.96, "rev-vdW-DF2": 0.71, "RPBE": -0.28}, "agreement": "The slab's 3 methods with dispersion agree on the sign, and span 0.25 eV, or 30% of r²SCAN+rVV10's value. RPBE, without dispersion, has the opposite sign to r²SCAN+rVV10.", "zero_point_term_to_add_eV": {"r²SCAN+rVV10": -0.03}}], "rate_constants": {"about": "log₁₀ of rates in s⁻¹ over one saddle at one site, by harmonic transition-state theory. Each takes its method's energies, and r²SCAN+rVV10's quantum vibrations of the atoms that the zero-point terms cover, with those under 50 cm⁻¹ raised to that. The spread is that of the methods with dispersion. It isn't the whole error, since tunnelling, other paths, anharmonic motion and the other atoms' entropy are left out. None is given where a barrier is too low for the theory, or from a molecule that the method binds by under 3kT. They haven't been checked against measurements, and aren't rates of growth or etching.", "tables": [{"of": "Backwards from the path's end over the saddle. The molecule can desorb instead, so this doesn't rank gases by how readily they react.", "rates": [{"celsius": 100, "log10_per_second": {"r²SCAN+rVV10": 9.5, "HSE06-D3(BJ)": 8.6, "rev-vdW-DF2": 9.3, "RPBE": null}, "spread_in_decades": 0.9}, {"celsius": 200, "log10_per_second": {"r²SCAN+rVV10": 10.1, "HSE06-D3(BJ)": 9.5, "rev-vdW-DF2": 10.0, "RPBE": null}, "spread_in_decades": 0.6}, {"celsius": 300, "log10_per_second": {"r²SCAN+rVV10": 10.6, "HSE06-D3(BJ)": 10.0, "rev-vdW-DF2": 10.5, "RPBE": null}, "spread_in_decades": 0.6}, {"celsius": 400, "log10_per_second": {"r²SCAN+rVV10": 10.9, "HSE06-D3(BJ)": 10.4, "rev-vdW-DF2": 10.8, "RPBE": null}, "spread_in_decades": 0.5}]}]}, "notes": ["HSE06-D3(BJ)'s exact exchange is on VASP's coarser grid (PRECFOCK = Fast). "], "states": {"about": "All of these are r²SCAN+rVV10's, unless a key names another method. An atom's number is its place in the cell, and a bonded neighbour is any atom within about 1.3 times the sum of the covalent radii, which at a saddle can be a mere contact. Energies count from the surface before the step, with any arriving gas far away. An imaginary wavenumber is from DFT's curvature along a direction that the optimiser's model gave, so its size is roughly a lower limit. Stiff vibrations are the harmonic ones above 1300 cm⁻¹, of the atoms around the reacting bonds alone. A slab's gap and edges are those of the whole thin slab at its k-points, surface states and underside included, so they aren't the material's own. Where a molecule has no bound empty level, its LUMO is a state of its box. The dipole is the whole cell's, and is positive where its positive end is on top. Bader's charges are from VASP's smooth valence density, in basins that critic2 found, and in tests lay up to 0.23 e from those of our DFT code (about 6% of Si's, and 10% of H's). Bader's charges are left out where their basins were doubtful, and on a slab with covalent bonds between like atoms, where their signs can mislead. Hirshfeld's are on another scale, and are usually several times smaller. ", "in_order": [{"state": "the surface before the step", "is": "a minimum", "lengths_Å": {"O118–H126": 0.97}, "stiff_vibrations_per_cm": [3744], "bonded_neighbours_Å": {"O112": "Zr101 2.10, Zr91 2.10, Zr105 2.18", "O118": "H126 0.97, Zr98 2.19, Zr105 2.36", "H126": "O118 0.97"}, "bader_charges_e": {"O112": -1.32, "O118": -1.33, "H126": 0.62}, "hirshfeld_charges_e": {"O112": -0.51, "O118": -0.4, "H126": 0.12}, "gap_eV": {"r²SCAN+rVV10": 4.43, "HSE06-D3(BJ)": 5.54}, "band_edges_from_the_vacuum_eV": {"r²SCAN+rVV10": {"highest_filled": -6.53, "lowest_empty": -2.1}, "HSE06-D3(BJ)": {"highest_filled": -7.23, "lowest_empty": -1.68}}, "dipole_e_Å": 0.0}, {"state": "the arriving gas", "is": "a molecule of MgC₁₀H₁₀", "lengths_Å": {"Mg127–C138": 2.32, "Mg127–C139": 2.32, "Mg127–C140": 2.32, "Mg127–C141": 2.32, "Mg127–C142": 2.32}, "bonded_neighbours_Å": {"Mg127": "10 C at 2.32 to 2.32", "C138": "H143 1.08, C139 1.42, C142 1.42, Mg127 2.32", "C139": "H144 1.08, C138 1.42, C140 1.42, Mg127 2.32", "C140": "H145 1.08, C141 1.42, C139 1.42, Mg127 2.32", "C141": "H146 1.08, C140 1.42, C142 1.42, Mg127 2.32", "C142": "H147 1.08, C141 1.42, C138 1.42, Mg127 2.32"}, "hirshfeld_charges_e": {"Mg127": 0.47, "C138": -0.1, "C139": -0.1, "C140": -0.1, "C141": -0.1, "C142": -0.1}, "homo_lumo_gap_eV": {"r²SCAN+rVV10": 5.28, "HSE06-D3(BJ)": 5.42}}, {"state": "the adsorbed complex", "is": "a minimum off the path, which may lie at another site", "lengths_Å": {"Mg127–C138": 2.67, "Mg127–C139": 2.8, "Mg127–C140": 2.62, "Mg127–C141": 2.4, "Mg127–C142": 2.4, "Mg127–O119": 2.01, "Mg127–O107": 2.11}, "bonded_neighbours_Å": {"O107": "Mg127 2.11, Zr100 2.20, Zr103 2.24, Zr97 2.28", "O119": "H125 0.96, Mg127 2.01, Zr97 2.13", "Mg127": "O119 2.01, O107 2.11, C130 2.33, C141 2.40, C142 2.40, C131 2.49, C140 2.62, C138 2.67", "C138": "H143 1.08, C139 1.39, C142 1.43, Mg127 2.67", "C139": "H144 1.08, C138 1.39, C140 1.42", "C140": "H145 1.08, C141 1.40, C139 1.42, Mg127 2.62", "C141": "H146 1.08, C140 1.40, C142 1.43, Mg127 2.40", "C142": "H147 1.08, C138 1.43, C141 1.43, Mg127 2.40"}, "hirshfeld_charges_e": {"O107": -0.48, "O119": -0.34, "Mg127": 0.41, "C138": -0.08, "C139": -0.08, "C140": -0.08, "C141": -0.09, "C142": -0.13}, "gap_eV": {"r²SCAN+rVV10": 2.68, "HSE06-D3(BJ)": 3.45}, "dipole_e_Å": -0.43, "other_bonds_since_the_reactants": "Zr103–C129, O107–Mg127 and O119–Mg127 formed, and Zr103–O119, Mg127–C128, Mg127–C129 and Mg127–C132 parted"}, {"state": "the path's start", "is": "a minimum", "energy_eV": -1.52, "lengths_Å": {"H126–C138": 2.0, "Mg127–O118": 2.04, "O118–H126": 0.99, "Mg127–O112": 2.1, "Mg127–C138": 3.57, "Mg127–C139": 2.79, "Mg127–C140": 2.55, "Mg127–C141": 3.31, "Mg127–C142": 3.84}, "other_bonds_since_the_reactants": "Zr101–C129 and O117–Mg127 formed, and Zr105–O118, Mg127–C128, Mg127–C129 and Mg127–C130 parted"}, {"state": "the saddle", "is": "a saddle", "energy_eV": -1.04, "lengths_Å": {"H126–C138": 1.31, "Mg127–O118": 2.0, "O118–H126": 1.36, "Mg127–O112": 2.05, "Mg127–C138": 3.23, "Mg127–C139": 2.69, "Mg127–C140": 2.91, "Mg127–C141": 3.62, "Mg127–C142": 3.81}, "angles_deg": {"O118–H126–C138": 169, "Mg127–C138–H126": 44, "H126–O118–Mg127": 92, "C138–Mg127–O118": 55, "C139–Mg127–O118": 81, "C140–Mg127–O118": 96, "C141–Mg127–O118": 80, "C142–Mg127–O118": 60}, "imaginary_wavenumber_per_cm": 942, "bonded_neighbours_Å": {"O112": "Mg127 2.05, Zr91 2.15, Zr101 2.16, Zr105 2.22", "O118": "Mg127 2.00, Zr98 2.08", "H126": "C138 1.31", "Mg127": "O118 2.00, O112 2.05, O117 2.17, C132 2.27, C131 2.49, C139 2.69", "C138": "H143 1.09, H126 1.31, C142 1.45, C139 1.46", "C139": "H144 1.08, C140 1.38, C138 1.46, Mg127 2.69", "C140": "H145 1.08, C139 1.38, C141 1.44", "C141": "H146 1.08, C142 1.38, C140 1.44", "C142": "H147 1.09, C141 1.38, C138 1.45"}, "hirshfeld_charges_e": {"O112": -0.47, "O118": -0.43, "H126": 0.05, "Mg127": 0.42, "C138": -0.09, "C139": -0.06, "C140": -0.06, "C141": -0.07, "C142": -0.06}, "gap_eV": {"r²SCAN+rVV10": 3.04, "HSE06-D3(BJ)": 3.82}, "dipole_e_Å": -0.23, "other_bonds_since_the_reactants": "Zr101–C129 and O117–Mg127 formed, and Zr105–O118, Mg127–C128, Mg127–C129 and Mg127–C130 parted"}, {"state": "the path's end", "is": "a minimum", "energy_eV": -1.4, "lengths_Å": {"H126–C138": 1.1, "Mg127–O118": 1.97, "O118–H126": 2.5, "Mg127–O112": 2.03, "Mg127–C138": 3.63, "Mg127–C139": 2.86, "Mg127–C140": 3.01, "Mg127–C141": 3.81, "Mg127–C142": 4.12}, "bonded_neighbours_Å": {"O112": "Mg127 2.03, Zr101 2.12, Zr91 2.14, Zr105 2.22", "O118": "Mg127 1.97, Zr98 2.05, Zr105 2.44", "H126": "C138 1.10", "Mg127": "O118 1.97, O112 2.03, O117 2.15, C132 2.27, C131 2.46", "C138": "H143 1.10, H126 1.10, C142 1.49, C139 1.50", "C139": "H144 1.08, C140 1.35, C138 1.50", "C140": "H145 1.08, C139 1.35, C141 1.46", "C141": "H146 1.09, C142 1.35, C140 1.46", "C142": "H147 1.08, C141 1.35, C138 1.49"}, "hirshfeld_charges_e": {"O112": -0.47, "O118": -0.5, "H126": 0.05, "Mg127": 0.41, "C138": -0.06, "C139": -0.03, "C140": -0.03, "C141": -0.04, "C142": -0.03}, "gap_eV": {"r²SCAN+rVV10": 2.93, "HSE06-D3(BJ)": 3.73}, "dipole_e_Å": 0.09, "other_bonds_since_the_reactants": "Zr101–C129 and O117–Mg127 formed, and Mg127–C128, Mg127–C129 and Mg127–C130 parted"}, {"state": "the surface after the step", "is": "a minimum", "lengths_Å": {"Mg127–O118": 1.97, "Mg127–O112": 1.99}, "bonded_neighbours_Å": {"O112": "Mg127 1.99, Zr101 2.11, Zr91 2.14, Zr105 2.21", "O118": "Mg127 1.97, Zr98 2.05, Zr105 2.43", "Mg127": "O118 1.97, O112 1.99, O117 2.14, C132 2.25, C131 2.35, C128 2.71"}, "hirshfeld_charges_e": {"O112": -0.47, "O118": -0.51, "Mg127": 0.45}, "gap_eV": {"r²SCAN+rVV10": 3.23, "HSE06-D3(BJ)": 4.02}, "band_edges_from_the_vacuum_eV": {"r²SCAN+rVV10": {"highest_filled": -5.53, "lowest_empty": -2.3}, "HSE06-D3(BJ)": {"highest_filled": -5.92, "lowest_empty": -1.91}}, "dipole_e_Å": -0.14, "other_bonds_since_the_reactants": "O117–Mg127 formed, and Mg127–C129 and Mg127–C130 parted"}, {"state": "the leaving gas", "is": "a molecule of C₅H₆", "lengths_Å": {"H126–C138": 1.1}, "bonded_neighbours_Å": {"H126": "C138 1.10", "C138": "H126 1.10, H143 1.10, C139 1.49, C142 1.50", "C139": "H144 1.08, C140 1.35, C138 1.49", "C140": "H145 1.08, C139 1.35, C141 1.46", "C141": "H146 1.08, C142 1.35, C140 1.46", "C142": "H147 1.08, C141 1.35, C138 1.50"}, "hirshfeld_charges_e": {"H126": 0.06, "C138": -0.07, "C139": -0.05, "C140": -0.06, "C141": -0.06, "C142": -0.05}, "homo_lumo_gap_eV": {"r²SCAN+rVV10": 4.14, "HSE06-D3(BJ)": 4.99}}]}, "structures": {"about": "Positions in Å of the reacting groups and the atoms that hold them, with the vacuum along +z. The slab is periodic in its plane, so two bonded atoms may be printed a cell apart. The minima and saddles are r²SCAN+rVV10's.", "the path's start": "Zr91 1.50 1.75 13.95; Zr98 1.40 -1.60 14.28; Zr101 4.56 3.27 14.53; Zr105 4.38 -0.16 14.73; O112 3.24 1.70 15.21; O117 0.44 2.42 15.78; O118 1.85 -0.35 16.06; H126 1.37 -0.78 16.81; Mg127 2.05 1.49 16.93; C128 3.69 3.89 17.57; C129 4.95 3.41 17.15; C130 5.13 2.12 17.70; C131 4.00 1.79 18.45; C132 3.10 2.91 18.38; H133 3.30 4.88 17.37; H134 5.73 4.03 16.70; H135 6.02 1.50 17.60; H136 3.87 0.91 19.07; H137 2.21 3.06 18.99; C138 0.03 -1.15 18.26; C139 0.75 -0.07 18.84; C140 0.08 1.13 18.50; C141 -1.08 0.78 17.74; C142 -1.09 -0.62 17.59; H143 0.27 -2.20 18.39; H144 1.61 -0.16 19.48; H145 0.27 2.11 18.92; H146 -1.86 1.46 17.43; H147 -1.89 -1.20 17.15", "the saddle": "Zr91 1.52 1.74 13.94; Zr98 1.41 -1.55 14.36; Zr101 4.58 3.28 14.51; Zr105 4.38 -0.17 14.73; O112 3.27 1.70 15.19; O117 0.46 2.36 15.82; O118 1.83 -0.38 16.03; H126 1.01 -0.77 17.04; Mg127 2.12 1.42 16.86; C128 3.62 3.86 17.59; C129 4.91 3.43 17.18; C130 5.14 2.14 17.71; C131 4.01 1.75 18.44; C132 3.06 2.83 18.37; H133 3.19 4.83 17.40; H134 5.66 4.09 16.73; H135 6.05 1.57 17.60; H136 3.92 0.86 19.04; H137 2.16 2.92 18.98; C138 0.25 -0.91 18.09; C139 0.71 0.26 18.83; C140 -0.20 1.28 18.62; C141 -1.30 0.78 17.86; C142 -1.06 -0.55 17.58; H143 0.48 -1.92 18.43; H144 1.61 0.30 19.43; H145 -0.11 2.30 18.99; H146 -2.16 1.36 17.55; H147 -1.74 -1.24 17.08", "the path's end": "Zr91 1.54 1.74 13.92; Zr98 1.44 -1.55 14.41; Zr101 4.60 3.28 14.48; Zr105 4.29 -0.19 14.80; O112 3.29 1.75 15.16; O117 0.49 2.30 15.84; O118 2.14 -0.38 15.93; H126 0.72 -1.57 17.61; Mg127 2.17 1.38 16.82; C128 3.57 3.81 17.65; C129 4.85 3.40 17.24; C130 5.09 2.10 17.75; C131 3.96 1.69 18.47; C132 3.00 2.77 18.42; H133 3.13 4.78 17.46; H134 5.60 4.05 16.78; H135 6.00 1.52 17.62; H136 3.88 0.79 19.06; H137 2.10 2.85 19.02; C138 0.04 -1.12 18.36; C139 0.60 0.16 18.88; C140 -0.26 1.17 18.58; C141 -1.42 0.63 17.87; C142 -1.26 -0.71 17.74; H143 -0.09 -1.87 19.15; H144 1.51 0.24 19.45; H145 -0.14 2.21 18.84; H146 -2.25 1.23 17.52; H147 -1.96 -1.40 17.28"}, "notes_on_the_results": {"doubts": ["The path starts where Mg127–C129, Mg127–C130, Mg127–C138, Mg127–C141 and Mg127–C142 parted already. No path up to there was converged, so a higher saddle may come first."]}, "run_times": ["search for the step's paths with the learned potential PET-MAD and D3(BJ) (147 atoms): 5,451 s on 16 vCPUs (AMD EPYC).", "first guesses at the step's saddles with the learned potential PET-MAD and D3(BJ) (147 atoms): 632 s on 16 vCPUs (AMD EPYC).", "searches for saddles and their ends with a learned potential, and not DFT, 3 runs (147 atoms): 46 to 216 s each on one shared H100.", "turning groups about their bonds, with no energies: 3 s on 4 vCPUs (AMD EPYC).", "relaxations with a learned potential, and not DFT, 2 runs (136 to 147 atoms): 53 to 57 s each on one shared H100.", "checks of the proposed structures with the learned potential PET-MAD and D3(BJ), 2 runs (147 atoms): 72 to 792 s each on 8 vCPUs (AMD EPYC, Intel Xeon).", "r²SCAN+rVV10 relaxation in VASP, with the learned potential PET-MAD choosing the steps (126 atoms): 904 s on 16 vCPUs (Intel Xeon).", "r²SCAN+rVV10 single point in VASP, after a rough start in RPBE, 13 runs (126 to 147 atoms): 320 to 1,796 s each on 32 vCPUs (AMD EPYC, Intel Xeon).", "r²SCAN+rVV10 relaxation of a molecule in VASP, with the learned potential PET-MAD choosing the steps, 4 runs (11 to 21 atoms): 146 to 1,974 s each on 8 vCPUs (AMD EPYC, Intel Xeon).", "r²SCAN+rVV10 single point of a molecule in VASP, after a rough start in RPBE, 3 runs (11 to 21 atoms): 124 to 213 s each on 8 vCPUs (AMD EPYC).", "r²SCAN+rVV10 search for saddles and their ends in VASP, with the learned potential PET-MAD choosing the steps, 3 runs (147 atoms): 22,324 to 38,556 s each on 32 vCPUs (AMD EPYC).", "r²SCAN+rVV10 relaxation in VASP, with the learned potential PET-MAD choosing the steps, 9 runs (126 to 147 atoms): 563 to 1,447 s each on 32 vCPUs (AMD EPYC, Intel Xeon).", "search for the lowest product with the learned potential PET-MAD and D3(BJ) (147 atoms): 853 s on 16 vCPUs (AMD EPYC).", "relaxations with the learned potential PET-MAD and D3(BJ) (136 atoms): 175 s on 16 vCPUs (AMD EPYC).", "rev-vdW-DF2 single point in VASP, after a rough start in RPBE, 6 runs (126 to 147 atoms): 403 to 1,588 s each on 16 vCPUs (AMD EPYC, Intel Xeon).", "RPBE single point in VASP, after a rough start in RPBE, 6 runs (126 to 147 atoms): 338 to 890 s each on 16 vCPUs (AMD EPYC, Intel Xeon).", "HSE06-D3(BJ) single point in VASP, after a rough start in RPBE, 6 runs (126 to 147 atoms): 1,019 to 2,432 s each on 32 vCPUs (AMD EPYC, Intel Xeon).", "rev-vdW-DF2 single point of a molecule in VASP, after a rough start in RPBE, 2 runs (11 to 21 atoms): 155 to 161 s each on 8 vCPUs (Intel Xeon).", "RPBE single point of a molecule in VASP, after a rough start in RPBE, 2 runs (11 to 21 atoms): 50 to 73 s each on 8 vCPUs (AMD EPYC, Intel Xeon).", "HSE06-D3(BJ) single point of a molecule in VASP, after a rough start in RPBE, 2 runs (11 to 21 atoms): 51 to 111 s each on 8 vCPUs (Intel Xeon).", "r²SCAN+rVV10 force constants by finite differences in VASP, 5 runs (126 to 147 atoms): 5,058 to 13,912 s each on 32 vCPUs (AMD EPYC, Intel Xeon).", "r²SCAN+rVV10 force constants by finite differences in VASP, 2 runs (11 to 21 atoms): 2,359 to 4,976 s each on 8 vCPUs (AMD EPYC, Intel Xeon)."]}